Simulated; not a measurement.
{"formula": "InSb2Se4Br", "space_group": "C2/m", "property": "relaxed structure and ground state", "method": {"name": "r²SCAN+rVV10", "program": "dft", "spin_orbit_shift_from": {"band gap": "r²SCAN+rVV10+SOC", "formation energy": "r²SCAN+rVV10+SOC"}, "in_general": "The crystal is relaxed with density functional theory in a plane-wave PAW code, using r²SCAN+rVV10, with spin. That is r²SCAN, a meta-GGA functional, with the nonlocal rVV10 term for dispersion forces. DFT starts from a learned potential's guess (PET-MAD or PET-OMat) where that lies near the starting structure, and from the starting structure too where the guess goes far. A few collinear magnetic orders are tried wherever a moment survives, and the relaxation keeps the starting symmetry unless such an order lowers it. All this is at 0 K, for perfectly ordered crystals, without zero-point energy, spin–orbit coupling or a Hubbard U."}, "structure": {"cell": {"a": 20.929, "b": 4.005, "c": 12.056, "beta": 118.65}, "sites": [["In", "4i", 0.1636, 0, 0.4394], ["Sb", "4i", 0.2038, 0, 0.0933], ["Sb", "4i", 0.4523, 0, 0.2222], ["Se", "4i", 0.0381, 0, 0.2162], ["Se", "4i", 0.1798, 0, 0.8594], ["Se", "4i", 0.2877, 0, 0.6556], ["Se", "4i", 0.4015, 0, 0.9768], ["Br", "4i", 0.395, 0, 0.4669]], "relaxed_in": "r²SCAN+rVV10", "starting_structure": "a measured one from the Crystallography Open Database", "before_relaxation": {"space_group": "C2/m", "cell": {"a": 20.772, "b": 4.002, "c": 11.939, "beta": 118.14}, "sites": [["In", "4i", 0.1627, 0, 0.44], ["Sb", "4i", 0.2023, 0, 0.092], ["Sb", "4i", 0.4529, 0, 0.2226], ["Se", "4i", 0.0384, 0, 0.2147], ["Se", "4i", 0.1798, 0, 0.859], ["Se", "4i", 0.2879, 0, 0.6554], ["Se", "4i", 0.4028, 0, 0.9772], ["Br", "4i", 0.3956, 0, 0.4654]]}}, "values": {"volume_Å3_per_atom": 27.71, "density_g_per_cm3": 5.65, "formation_energy_eV_per_atom": -0.506, "cohesive_energy_eV_per_atom": 3.07, "band_gap_eV": 1.27, "least_direct_gap_eV": 1.36, "formation_energy_with_spin_orbit_eV_per_atom": -0.5, "band_gap_with_spin_orbit_eV": 1.21, "magnetic_order": "none"}, "measured": ["Measured at an unlisted temperature: a = 20.772 Å, b = 4.002 Å, c = 11.939 Å and β = 118.14° (Wang and Hwu, Chemistry of Materials, 2007; COD 4001461). The relaxed volume is 1.3% larger. In the measured cell, the relaxed fractional coordinates put every atom within 0.03 Å of its measured place."], "notes_on_the_results": {"notes": ["Relaxed InSb₂Se₄Br: space group C2/m, 16 atoms in the primitive cell, 27.71 Å³ per atom, 5.65 g/cm³", "Neighbours: In has 4 Se (1 at 2.66, 1 at 2.71 and 2 at 2.73 Å) and 2 Br at 2.85 Å [InSe₄Br₂ octahedron, angles 88 to 94°]. Sb1 has 5 Se (1 at 2.62, 2 at 2.79 and 2 at 2.99 Å) [SbSe₅ square pyramid; 2 more Se at 3.56 Å]. Sb2 has 5 Se (1 at 2.62, 2 at 2.71 and 2 at 3.16 Å). Se1 has 1 In at 2.71 Å and 2 Sb at 2.71 Å. Se2 has 5 Sb (1 at 2.62, 2 at 2.99 and 2 at 3.16 Å). Se3 has 3 In (1 at 2.66 and 2 at 2.73 Å). Se4 has 3 Sb (1 at 2.62 and 2 at 2.79 Å). Br has 2 In at 2.85 Å (89° apart). The shortest In–In distance is 3.76 Å.", "The strongest bonds, judged by their lengths, form layers, and the shortest contact between those is Se–Se at 3.44 Å.", "Formation energy: −0.506 eV per atom, from fcc In (space group Fm-3m), rhombohedral Sb (space group R-3m), trigonal Se (space group P3_121) and solid Br₂ (space group Cmce).", "Magnetism: no moments survive from a start with parallel spins.", "Band gap (r²SCAN+rVV10): 1.27 eV, indirect, from a point near k = (0.52, 0, 0.04) to a point near k = (0.67, 0, −0.5). At their nearest, the two edges' k-points lie 0.30 Å⁻¹ apart. The least direct gap is 1.36 eV, at a point near k = (0.52, 0, 0.04). Here k is in the reciprocal axes of the conventional cell.", "Band gap in r²SCAN+rVV10, with spin–orbit coupling: 1.21 eV, against 1.27 eV without it. With it the least direct gap is 1.29 eV.", "In r²SCAN+rVV10 the coupling raises the formation energy by 0.006 eV per atom, to −0.500."]}, "run_times": {"this_calculation": ["r²SCAN+rVV10 single point (16 atoms, 24 k-points, spin-polarised): 10 s on 16 vCPUs (Intel Xeon).", "r²SCAN+rVV10 single point (16 atoms, 24 k-points): 8 s on 4 vCPUs (AMD EPYC).", "r²SCAN+rVV10 relaxation, 2 runs (16 atoms): 16 s (24 k-points, 10 steps) and 46 s (81 k-points, 6 steps) on 16 vCPUs.", "r²SCAN+rVV10 single point with band energies, 2 runs (16 atoms, 24 k-points): 8 s (bands at 33 k-points) and 12 s (bands at 65 k-points) on 16 vCPUs (AMD EPYC).", "r²SCAN+rVV10+SOC single point with band energies (16 atoms, 24 k-points, bands at 12 k-points): 29 s on 16 vCPUs (AMD EPYC).", "Together these used 33 vCPU-minutes."]}}